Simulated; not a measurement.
{"material": "amorphous B₀.₆Lu₀.₄O₁.₀₉N₀.₂₇ on SiGe", "family": "amorphous insulators on silicon, germanium and other cubic channels", "design": {"channel": "SiGe", "host": "B", "guest": "Lu", "share": 0.4, "nitrogen": 0.2}, "what": "one cell of amorphous B₀.₆Lu₀.₄O₁.₀₉N₀.₂₇", "formula": "Lu20B30N14O54", "method": "Quenched from the melt with the learned potential PET-MAD, which also gave the vibrations, and relaxed with its cell in r²SCAN (our DFT code). The gap with vibrations is from one snapshot, so its difference from the gap at rest is noisy. A gap is at Γ. It passes over one filled level for every 20 anions, and up to as many empty ones that are spread over fewer than ten atoms. The optical permittivity is from r²SCAN in VASP.", "check_against_measurements": {"summary": "This method failed its check, against internal photoemission from one group on 12 channels and photoemission from seven groups on silicon. Between channels, a change in the insulator's conduction edge over the channel's valence edge was 0.68 eV off (root mean square), where 0.5 was allowed and predicting no change gives 0.70. A change of insulator was 0.69 eV off for electrons, against 0.64, and 0.87 for holes, against 0.92. Without silica, both were about twice as far off as predicting no change. Against internal photoemission, the conduction edges of insulators other than silica lay 0.5 eV too low on silicon, on average, and 0.5 eV too high on germanium. Barriers for holes were 0.7 eV too high on average, and Al₂O₃'s and HfO₂'s on silicon 0.9 to 2.3 eV too high. Nine of the alloy channels weren't compared, SiGe among them. The channel's gap, which the barrier for electrons subtracts, is unchecked, as are the density, the permittivity and the bonds.", "properties": {}}, "caveats": ["By our own rule, a cell is partly crystallised if its cations' strongest Bragg peak is over half a perfect crystal's. Glassy ones have 0.15 to 0.4 of it, and some lie between.", "The hybrid's gaps of these glasses can miss those of real films by about 2 eV either way. Silica's is 9.9 eV against a measured 8.9 (Afanas'ev and Stesmans, 2000)."], "quench_ps": 14.4, "partly_crystallised": false, "density_g_cm3": 5.855, "optical_permittivity_zz": 3.247, "gap_ev": {"r2scan": 4.077, "hse06": 5.02, "dielectric_dependent_pbe0": 6.305, "dielectric_dependent_pbe0_with_vibrations": 6.144}, "cations": {"B": {"anions_around": 2.933, "median_bond_angstrom": 1.389}, "Lu": {"anions_around": 7.15, "median_bond_angstrom": 2.303}}, "largest_force_left_ev_angstrom": 0.031, "structure_from_learned_potential": {"lattice_angstrom": [[11.21, 0.0, 0.0], [0.0, 11.21, 0.0], [0.0, 0.0, 11.21]], "sites_fractional": [["N", 0.4737, 0.7649, 0.1649], ["O", 0.4455, 0.3195, 0.4018], ["N", 0.907, 0.9826, 0.665], ["O", 0.6921, 0.0332, 0.4812], ["O", 0.0761, 0.085, 0.3074], ["O", 0.5712, 0.361, 0.1888], ["O", 0.0732, 0.4348, 0.0898], ["Lu", 0.7804, 0.9441, 0.8417], ["Lu", 0.8106, 0.7214, 0.3161], ["Lu", 0.0689, 0.7843, 0.9014], ["O", 0.7441, 0.6179, 0.6197], ["N", 0.0318, 0.3855, 0.3075], ["O", 0.7392, 0.4231, 0.55], ["N", 0.0808, 0.0986, 0.5695], ["B", 0.1417, 0.8004, 0.6354], ["O", 0.2536, 0.4268, 0.8095], ["B", 0.8152, 0.5184, 0.5814], ["B", 0.4225, 0.9035, 0.5181], ["Lu", 0.9975, 0.2188, 0.4177], ["Lu", 0.2263, 0.1399, 0.1869], ["O", 0.8717, 0.8463, 0.4898], ["Lu", 0.9295, 0.0413, 0.1676], ["Lu", 0.0768, 0.5772, 0.4539], ["B", 0.7687, 0.3034, 0.5372], ["Lu", 0.1714, 0.7656, 0.2013], ["Lu", 0.9251, 0.423, 0.9601], ["B", 0.0206, 0.9932, 0.5982], ["O", 0.6016, 0.9562, 0.8735], ["O", 0.8485, 0.0608, 0.9831], ["B", 0.8372, 0.9006, 0.6012], ["B", 0.4231, 0.2029, 0.3943], ["B", 0.3227, 0.7928, 0.9578], ["O", 0.0217, 0.7773, 0.361], ["O", 0.4555, 0.9882, 0.025], ["Lu", 0.649, 0.3282, 0.0259], ["Lu", 0.3085, 0.459, 0.367], ["B", 0.4513, 0.7381, 0.8022], ["O", 0.2048, 0.614, 0.3052], ["N", 0.833, 0.2566, 0.0896], ["O", 0.422, 0.4319, 0.0588], ["Lu", 0.4622, 0.9516, 0.2307], ["N", 0.7392, 0.8344, 0.6599], ["B", 0.9939, 0.8337, 0.4619], ["N", 0.4173, 0.8301, 0.8893], ["N", 0.8057, 0.3786, 0.2849], ["B", 0.9076, 0.6091, 0.8103], ["O", 0.6662, 0.6109, 0.3598], ["O", 0.3858, 0.8669, 0.4061], ["O", 0.4609, 0.5205, 0.2546], ["Lu", 0.4972, 0.6949, 0.3574], ["B", 0.4607, 0.1089, 0.0457], ["B", 0.7229, 0.6067, 0.0537], ["B", 0.5275, 0.3587, 0.7608], ["O", 0.4024, 0.6278, 0.813], ["N", 0.5483, 0.8815, 0.548], ["O", 0.9177, 0.5658, 0.3269], ["O", 0.2211, 0.344, 0.206], ["B", 0.1682, 0.3462, 0.7776], ["O", 0.4141, 0.5792, 0.4807], ["O", 0.8577, 0.169, 0.2898], ["B", 0.1304, 0.1191, 0.9647], ["B", 0.9125, 0.4457, 0.303], ["O", 0.091, 0.0601, 0.0641], ["O", 0.0935, 0.0832, 0.854], ["O", 0.9004, 0.7088, 0.7329], ["O", 0.185, 0.2488, 0.7087], ["B", 0.8441, 0.1826, 0.9827], ["B", 0.7951, 0.7173, 0.6698], ["O", 0.6038, 0.3844, 0.8533], ["O", 0.6729, 0.2469, 0.4799], ["O", 0.212, 0.2095, 0.9891], ["O", 0.8716, 0.2533, 0.5703], ["O", 0.1602, 0.8553, 0.7445], ["Lu", 0.2486, 0.3978, 0.0017], ["O", 0.8465, 0.2451, 0.8769], ["B", 0.7003, 0.9365, 0.2472], ["O", 0.6433, 0.0169, 0.1822], ["Lu", 0.2382, 0.0597, 0.7173], ["O", 0.5068, 0.1872, 0.9588], ["O", 0.8082, 0.686, 0.112], ["Lu", 0.622, 0.426, 0.3655], ["O", 0.3878, 0.0751, 0.8247], ["O", 0.4179, 0.1421, 0.1513], ["O", 0.9306, 0.5205, 0.5708], ["Lu", 0.3259, 0.5415, 0.6465], ["O", 0.2037, 0.4555, 0.5228], ["B", 0.1044, 0.3916, 0.2034], ["O", 0.0538, 0.3557, 0.8281], ["N", 0.6117, 0.6482, 0.0089], ["B", 0.539, 0.7086, 0.0855], ["O", 0.5026, 0.4477, 0.6843], ["B", 0.6302, 0.1341, 0.456], ["O", 0.4813, 0.2454, 0.7506], ["O", 0.7582, 0.4918, 0.0435], ["N", 0.6355, 0.8704, 0.3426], ["N", 0.2253, 0.7579, 0.0094], ["O", 0.8654, 0.8134, 0.9466], ["O", 0.0036, 0.6051, 0.8851], ["O", 0.3138, 0.1504, 0.3746], ["B", 0.8293, 0.2684, 0.2216], ["B", 0.8878, 0.7661, 0.0572], ["B", 0.4593, 0.1673, 0.8409], ["B", 0.6049, 0.8264, 0.6485], ["O", 0.5187, 0.1192, 0.4057], ["B", 0.6276, 0.9268, 0.4535], ["O", 0.2543, 0.9405, 0.2338], ["N", 0.5523, 0.7497, 0.7292], ["Lu", 0.9867, 0.1997, 0.7277], ["O", 0.9984, 0.7879, 0.1025], ["O", 0.3397, 0.9667, 0.5806], ["Lu", 0.6086, 0.5723, 0.8007], ["Lu", 0.2133, 0.9901, 0.422], ["B", 0.4949, 0.9307, 0.9195], ["O", 0.8187, 0.9022, 0.2305], ["N", 0.0774, 0.8801, 0.5476], ["B", 0.4792, 0.4408, 0.164], ["O", 0.8179, 0.5304, 0.8207], ["O", 0.1729, 0.6887, 0.6048]]}, "structure_after_r2scan": {"lattice_angstrom": [[11.003, -0.409, 0.054], [-0.409, 11.317, -0.069], [0.054, -0.069, 11.138]], "sites_fractional": [["N", 0.4623, 0.7626, 0.1634], ["O", 0.4235, 0.3145, 0.415], ["N", 0.8876, 0.9899, 0.6623], ["O", 0.6756, 0.048, 0.4834], ["O", 0.0696, 0.0803, 0.2768], ["O", 0.5818, 0.3798, 0.2163], ["O", 0.0889, 0.4273, 0.08], ["Lu", 0.7917, 0.9351, 0.8459], ["Lu", 0.8265, 0.7031, 0.3278], ["Lu", 0.0874, 0.8228, 0.934], ["O", 0.7272, 0.6177, 0.63], ["N", 0.0721, 0.3917, 0.3072], ["O", 0.7507, 0.4359, 0.5414], ["N", 0.0617, 0.099, 0.5418], ["B", 0.1497, 0.8187, 0.6574], ["O", 0.271, 0.4169, 0.7995], ["B", 0.8139, 0.5388, 0.5882], ["B", 0.3988, 0.9082, 0.5143], ["Lu", 0.9829, 0.2144, 0.3851], ["Lu", 0.2301, 0.1252, 0.1656], ["O", 0.8692, 0.8376, 0.4968], ["Lu", 0.9243, 0.0087, 0.1471], ["Lu", 0.099, 0.6022, 0.4817], ["B", 0.7734, 0.318, 0.5196], ["Lu", 0.1908, 0.757, 0.215], ["Lu", 0.9284, 0.4255, 0.9498], ["B", 0.0062, 0.9998, 0.5979], ["O", 0.6073, 0.9418, 0.8667], ["O", 0.8477, 0.0739, 0.9781], ["B", 0.8191, 0.9009, 0.599], ["B", 0.4103, 0.1991, 0.3886], ["B", 0.3309, 0.7681, 0.975], ["O", 0.0436, 0.7875, 0.3838], ["O", 0.4592, 0.9776, 0.019], ["Lu", 0.6356, 0.3313, 0.0388], ["Lu", 0.2859, 0.4431, 0.3703], ["B", 0.4502, 0.7137, 0.8132], ["O", 0.238, 0.6268, 0.3361], ["N", 0.8277, 0.2756, 0.0715], ["O", 0.4488, 0.4127, 0.0583], ["Lu", 0.4642, 0.9524, 0.231], ["N", 0.7117, 0.8345, 0.6509], ["B", 0.9963, 0.8331, 0.4849], ["N", 0.423, 0.8079, 0.8973], ["N", 0.8499, 0.3581, 0.2888], ["B", 0.8953, 0.6317, 0.8249], ["O", 0.6585, 0.6179, 0.354], ["O", 0.3631, 0.8587, 0.4051], ["O", 0.4351, 0.515, 0.2507], ["Lu", 0.478, 0.6926, 0.3536], ["B", 0.4718, 0.0976, 0.0334], ["B", 0.7264, 0.6098, 0.0591], ["B", 0.5387, 0.3486, 0.7553], ["O", 0.4162, 0.5991, 0.8472], ["N", 0.5218, 0.8918, 0.5565], ["O", 0.9466, 0.5613, 0.3353], ["O", 0.2374, 0.331, 0.1866], ["B", 0.1706, 0.3509, 0.7596], ["O", 0.4419, 0.5508, 0.4798], ["O", 0.8516, 0.1505, 0.2488], ["B", 0.1216, 0.108, 0.9432], ["B", 0.9489, 0.4428, 0.3059], ["O", 0.1022, 0.0172, 0.0269], ["O", 0.0722, 0.0915, 0.8325], ["O", 0.848, 0.7349, 0.7712], ["O", 0.1783, 0.2538, 0.6875], ["B", 0.8407, 0.1938, 0.9715], ["B", 0.7636, 0.7255, 0.6795], ["O", 0.6033, 0.3805, 0.8566], ["O", 0.6665, 0.2601, 0.4721], ["O", 0.1965, 0.2046, 0.9804], ["O", 0.8737, 0.2674, 0.5502], ["O", 0.1714, 0.8755, 0.7663], ["Lu", 0.2668, 0.3943, 0.9915], ["O", 0.8506, 0.2491, 0.8614], ["B", 0.6979, 0.9197, 0.2572], ["O", 0.6555, 0.989, 0.1733], ["Lu", 0.2296, 0.0728, 0.7038], ["O", 0.5241, 0.1725, 0.9446], ["O", 0.8208, 0.6771, 0.1236], ["Lu", 0.586, 0.4447, 0.4077], ["O", 0.374, 0.0757, 0.822], ["O", 0.4325, 0.1386, 0.1386], ["O", 0.9294, 0.5721, 0.5801], ["Lu", 0.3571, 0.5441, 0.6544], ["O", 0.2077, 0.4744, 0.5437], ["B", 0.1248, 0.3826, 0.1906], ["O", 0.0558, 0.3712, 0.8051], ["N", 0.6204, 0.6605, 0.0173], ["B", 0.5403, 0.7146, 0.0901], ["O", 0.5187, 0.4376, 0.6796], ["B", 0.6207, 0.1449, 0.4499], ["O", 0.4969, 0.2321, 0.7373], ["O", 0.7514, 0.4981, 0.0321], ["N", 0.6166, 0.8745, 0.3541], ["N", 0.2263, 0.7329, 0.0222], ["O", 0.8784, 0.8443, 0.9905], ["O", 0.9939, 0.6469, 0.8944], ["O", 0.3022, 0.1423, 0.357], ["B", 0.8396, 0.2634, 0.2031], ["B", 0.8998, 0.7694, 0.0826], ["B", 0.4658, 0.157, 0.8303], ["B", 0.5758, 0.8198, 0.6417], ["O", 0.5099, 0.1255, 0.3917], ["B", 0.6088, 0.9364, 0.4615], ["O", 0.2561, 0.9397, 0.2219], ["N", 0.52, 0.7223, 0.7078], ["Lu", 0.9755, 0.2089, 0.7072], ["O", 0.0105, 0.7908, 0.1352], ["O", 0.3221, 0.9851, 0.5637], ["Lu", 0.6152, 0.5648, 0.8195], ["Lu", 0.1886, 0.9869, 0.4095], ["B", 0.5016, 0.9126, 0.9203], ["O", 0.8159, 0.8822, 0.2513], ["N", 0.0704, 0.8852, 0.5781], ["B", 0.4843, 0.4375, 0.175], ["O", 0.826, 0.5291, 0.8156], ["O", 0.1915, 0.715, 0.621]]}, "run_times": ["r²SCAN and HSE06 on the channel's crystal in our DFT code (8 atoms): 40 s on 16 vCPUs (AMD EPYC).", "melt, quench and vibrations of the glass with PET-MAD, 6 runs (118 atoms): 3,430 to 3,648 s each on 4 vCPUs (AMD EPYC).", "r²SCAN relaxation of the glass in our DFT code, 6 runs (118 atoms): 251 to 971 s each on 16 vCPUs (AMD EPYC, Intel Xeon).", "levels of the glass in our DFT code, once with HSE06 and twice with dielectric-dependent PBE0, 6 runs (118 atoms): 311 to 1,486 s each on 16 vCPUs (AMD EPYC, Intel Xeon).", "melt and quench of the insulator on the channel with PET-MAD, 10 runs (244 atoms): 1,081 to 1,973 s each on 16 vCPUs (AMD EPYC, Intel Xeon).", "r²SCAN relaxation of the stack in our DFT code, 10 runs (244 atoms): 252 to 911 s each on 16 vCPUs (AMD EPYC, Intel Xeon)."]}